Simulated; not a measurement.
{"step": "CH3C(O)CHC(CH2)O* → CH3C(O)CHCCH2* + O*", "face": "Mo(321)", "about": "Part of a network of reactions for the thermal atomic layer deposition of Mo on itself. The slab was cut from the crystal at rev-vdW-DF2's lattice (a = 3.149 Å), and is 8.2 Å thick, with its lowest 45% of atoms held. It has narrow (110) terraces, between close-packed steps. In rev-vdW-DF2's tests of this slab with Cl, CO and an adatom, a finer k-mesh than the energies' moved an energy of adsorption by up to 0.02 eV (0.9%), a wider cell (where the site was the same) by 0.010 eV (0.5%), and more held layers by 0.007 eV (0.4%), where the percentages are of those energies' mean size.", "method": "Plane-wave PAW DFT in our DFT code. rev-vdW-DF2 made the structures and vibrations, from starts that learned potentials proposed, and r²SCAN+rVV10, optB88-vdW and RPBE are single points on those structures. optB88-vdW is close kin to rev-vdW-DF2, so their agreement shows little, and RPBE has no dispersion, so it binds large fragments too weakly. A star marks what is adsorbed. Each fragment is alone in its cell on a clean face, where a film that grows is crowded and rough. Energies are electronic, with no zero-point energy unless they say so. The slab is Mo66, with its lowest 30 atoms held, in a cell of 1.11 nm² by 25 Å, with a dipole correction. Its k-mesh is 2×2 shifted for structures and 3×3 for energies, which are extrapolated from a Gaussian smearing of 0.2 eV. Each energy had a search for lower electronic states. rev-vdW-DF2's also tested for a magnet, and the other methods have spin only where it found one. Wavenumbers are with the slab held still, so by the reduced mass the stretch of a bond to one of its atoms is too low, by up to about half where that atom is much the lighter. Reactants and products are each at their lowest found, and apart, from runs that aren't among those timed here. Atoms count as bonded within 1.22 times the sum of their covalent radii plus 0.1 Å, and hollows of different stacking aren't told apart.", "search": "The learned potential PET-MAD began 18 scans and 40 guesses with the bonds half made, and refined the lowest, which it also tried at 24 other places. Another learned potential climbed from 32 copies of the lowest tops. DFT tried 4 of the lowest paths, and a lower one may exist. Moves between sites and conformers are taken to be faster than the step. One calculator jumped between all these structures, which is the likely cause of any warning on its trajectory's energy.", "known_errors": ["Against 15 barriers of small molecules on Ru, Rh, Ir and NiAl, derived from measurements (three are those of functionals that match molecular beams, one of them RPBE), the mean absolute error was 0.41 eV (46% of the mean size) in rev-vdW-DF2, 0.50 (55%) in r²SCAN+rVV10, 0.35 (39%) in optB88-vdW and 0.16 (18%) in RPBE. On average rev-vdW-DF2 put the 7 from the gas 0.56 eV (77%) too low, the 5 splittings on the surface 0.29 eV (31%) too low and the 3 recombinations 0.28 eV (22%) too high. In rev-vdW-DF2, 29 differences between them of over 0.2 eV (0.87 on average) were 58% off, and 86% had the right sign. So rev-vdW-DF2 missed our pass mark (0.2 eV and 25%, with differences under 50% off and 85% right in sign). RPBE met it. Trends between faces are barely tested. No measured case had a halogen, a precursor or a large ligand, or was on Mo or a silicide.", "A random 162 steps were searched again on PET-MAD alone, about three times as hard and from another seed. In rev-vdW-DF2 its top was over 0.1 eV lower (about 14% of a typical barrier) in 24, and that much higher in 11. Only 10 of the lower ones were converged saddles that lead to the products, and those were at most 0.5 eV lower.", "As a test of the program alone, VASP made r²SCAN+rVV10 single points on the same structures for 1099 steps of smaller fragments without spin. Its barriers differed from our DFT code's by a mean 0.004 eV (0.6% of their mean size), and by at most 0.03."], "outcome": "The top is a saddle that was converged on DFT's forces, with a negative curvature along its mode. DFT relaxations from its two sides gave the structures before and after it. Those could stop at 0.05 eV/Å, so either may be a shelf and no true minimum.", "top_above_the_reactants_eV": {"rev-vdW-DF2": 0.69, "r²SCAN+rVV10": 0.81, "optB88-vdW": 0.59, "RPBE": 0.4, "range": "0.41 eV, 66% of their mean size (0.22 eV without RPBE)"}, "reaction_energy_eV": {"rev-vdW-DF2": -1.24, "r²SCAN+rVV10": -1.29, "optB88-vdW": -1.21, "RPBE": -1.16, "range": "0.13 eV, 11% of their mean size (0.08 eV without RPBE)", "signs": "agree"}, "rates": {"about": "By transition-state theory, at kT/h over the highest in free energy of the top and the two sides, with no tunnelling, diffusion or count of equivalent paths. Where two fragments meet, a constant is per site, and is to be multiplied by both coverages. The adsorbate's atoms vibrate harmonically on a rigid slab, with imaginary modes and those under 50 cm⁻¹ raised to that, which understates the entropy of what is loosely bound.", "°C": [200, 300, 400], "forward": {"rev-vdW-DF2_zero_point_change_to_the_top_eV": -0.05, "rev-vdW-DF2_prefactor_over_the_top_at_300_°C_per_s": "2.5e+13", "log10_rate_constant_per_s": {"rev-vdW-DF2": [6.6, 7.8, 8.7], "r²SCAN+rVV10": [5.2, 6.7, 7.8], "optB88-vdW": [7.6, 8.6, 9.4], "RPBE": [9.5, 10.3, 10.8], "range": [4.3, 3.6, 3.0], "range_without_RPBE": [2.4, 1.9, 1.6]}}, "backward": {"rev-vdW-DF2_zero_point_change_to_the_top_eV": 0.02, "rev-vdW-DF2_prefactor_over_the_top_at_300_°C_per_s": "1.3e+13", "log10_rate_constant_per_s": {"rev-vdW-DF2": [-7.7, -4.0, -1.4], "r²SCAN+rVV10": [-9.6, -5.6, -2.8], "optB88-vdW": [-6.4, -3.0, -0.6], "RPBE": [-3.9, -0.9, 1.2], "range": [5.7, 4.7, 4.0], "range_without_RPBE": [3.2, 2.6, 2.2]}}}, "in_rev-vdW-DF2": {"apart": {"CH3C(O)CHC(CH2)O*": "C to 2 Mo (×3); C to 1 Mo; O to 2 Mo (×2)", "CH3C(O)CHCCH2*": "C to 3 Mo (×2); C to 1 Mo (×2); O to 2 Mo", "O*": "O to 3 Mo"}, "along_the_path": {"before": {"eV_against_the_top_on_the_structures_mesh": -0.54, "parting_C4–O5_Å": 1.4, "bonded": "C to 2 Mo (×2); O to 2 Mo (×2)"}, "top": {"eV_against_the_top_on_the_structures_mesh": 0.0, "parting_C4–O5_Å": 1.91, "bonded": "C to 2 Mo (×2); O to 2 Mo (×2)"}, "after": {"eV_against_the_top_on_the_structures_mesh": -1.09, "parting_C4–O5_Å": 2.94, "bonded": "C to 1 Mo (×3); C to 3 Mo; O to 2 Mo (×2)"}}, "at_the_top": {"bonds_to_the_slab_Å": {"C1–Mo(s)": [2.26, 2.5], "C4–Mo(s)": [2.22, 2.34], "O5–Mo(s)": [1.99, 2.05], "O13–Mo(s)": [2.12, 2.15]}, "own_bonds_Å": {"C1–C4": 1.47, "C4–C6": 1.44, "C6–C8": 1.37, "C8–C9": 1.49, "C8–O13": 1.36}, "bader_charge_e": -1.9, "bader_charges_e": {"C1": -0.35, "C4": -0.21, "O5": -0.92, "C6": 0.01, "C8": 0.52, "C9": 0.03, "O13": -1.15}, "work_function_eV": {"clean": 4.45, "with_it": 4.06}, "d_band_centre_of_the_bonded_atoms_when_clean_eV": -0.17, "largest_move_of_a_slab_atom_Å": 0.18, "wavenumbers_cm-1": "450i 66 111 145 171 208 229 248 318 364 375 402 432 509 529 536 578 612 762 899 907 943 989 1006 1015 1156 1209 1292 1332 1355 1413 1423 1547 2674 2926 2974 2980 3045 3063", "structure_Å": "C1 0.00 0.00 1.24; H2 -0.76 -0.66 1.68; H3 1.02 -0.35 1.57; C4 -0.26 1.43 1.45; O5 1.46 2.25 1.58; C6 -1.07 1.96 2.52; H7 -1.45 1.27 3.28; C8 -1.33 3.29 2.64; C9 -2.18 3.92 3.69; H10 -3.01 4.47 3.21; H11 -1.60 4.65 4.28; H12 -2.61 3.17 4.37; O13 -0.76 4.16 1.77; Mo(s) -0.58 1.01 -0.70; Mo(s) 1.37 -0.88 -0.65; Mo(s) 0.39 3.28 0.18; Mo(s) 2.45 1.46 0.06; Mo(s) -1.58 5.19 0.11"}}, "run_times": ["a search for a fragment's poses with the learned potential PET-MAD (79 atoms): 602 s on 16 vCPUs (AMD EPYC).", "a search for a step's saddles with the learned potential PET-MAD (79 atoms): 484 s on 16 vCPUs (AMD EPYC).", "rev-vdW-DF2 search for a saddle and its ends in our DFT code, with the learned potential PET-MAD choosing the steps, 2 runs (79 atoms): 506 to 1,074 s each on 16 vCPUs (AMD EPYC).", "rev-vdW-DF2 relaxation of a slab in our DFT code (66 atoms): 29 s on 16 vCPUs (AMD EPYC).", "rev-vdW-DF2 single point on a slab in our DFT code, with a search for lower electronic states, 3 runs (66 to 79 atoms): 16 to 517 s each on 16 vCPUs (AMD EPYC).", "r²SCAN+rVV10 single point on a slab in our DFT code, with a search for lower electronic states, 2 runs (66 to 79 atoms): 117 to 264 s each on 16 vCPUs (AMD EPYC, Intel Xeon).", "optB88-vdW single point on a slab in our DFT code, with a search for lower electronic states, 2 runs (66 to 79 atoms): 36 to 89 s each on 16 vCPUs (AMD EPYC, Intel Xeon).", "RPBE single point on a slab in our DFT code, with a search for lower electronic states, 2 runs (66 to 79 atoms): 34 to 51 s each on 16 vCPUs (AMD EPYC).", "searches for saddles and their ends with a learned potential, and not DFT (79 atoms): 17 s on one shared H100.", "rev-vdW-DF2 force constants of an adsorbate by finite differences in our DFT code, 3 runs (79 atoms): 388 to 665 s each on 16 vCPUs (AMD EPYC, Intel Xeon)."]}